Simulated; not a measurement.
{"formula": "MnCoNiGe", "space_group": "F-43m", "property": "plasma frequency and Fermi velocity", "method": {"name": "r²SCAN", "program": "The DFT code and BoltzTraP2 26.3.1", "known_error": "In our tests on 28 metals, its plasma frequencies missed the measured ones by 13% in the median and were mostly too high, most of all in the magnets Fe and FeSn, at 1.7 and 2.6 times the measured."}, "notes": ["BoltzTraP2 interpolated the bands from 145 irreducible k-points. The sums over the Fermi surface are at 300 K, without spin–orbit coupling. The plasma frequency is Drude's, unscreened. All electrons are taken to have one mean free path λ, which isn't calculated. Correlations that make electrons heavier are left out.", "These are the figures of the magnetic order that is given, and can change much with that order.", "The remaining notes are on the crystal's structure and ground state.", "r²SCAN puts the magnetic metals Cr, Fe and Co too low in energy beside many of their compounds, so one that has been made can seem unstable, most of all where that element is among its competing phases.", "r²SCAN can give a metal moments that are too large, or that the real one lacks, and can choose the wrong order."], "caution": "The crystal's structure or ground state is in some doubt; see the notes after the results.", "values": {"plasma_frequency_eV": 5.66, "rms_fermi_velocity_1e5_m_per_s": 7.7, "resistivity_times_mean_free_path_1e-16_ohm_m2": 14.0, "spin_polarisation_of_current_percent": 99}, "structure": {"cell": {"a": 5.781}, "sites": [["Mn", "4a", 0, 0, 0], ["Co", "4c", 0.25, 0.25, 0.25], ["Ni", "4d", 0.75, 0.75, 0.75], ["Ge", "4b", 0.5, 0.5, 0.5]], "relaxed_in": "r²SCAN", "starting_structure": "a calculated one from the Alexandria database"}, "ground_state": {"method": "r²SCAN", "program": "dft", "energy_above_hull_meV_per_atom": 13, "magnetic_order": "ferromagnetic"}, "notes_on_the_results": {"notes": ["The mean plasma frequency is 5.65 eV for the majority spin and 0.41 eV for the minority spin, which add in squares. In these sums the two spins have 0.17 and 0.08 states per eV and atom, with root-mean-square velocities of 9.39 and 0.97 × 10⁵ m/s. With one relaxation time, the current's spin polarisation is 99%, in favour of the majority spin.", "The remaining notes are on the crystal's structure and ground state.", "The crystal's relaxation moved far from the starting structure.", "The crystal's relaxation began in space group I-4m2 with 4 atoms in the primitive cell, and ended within 0.03 Å of the higher symmetry of space group F-43m."]}, "run_times": {"this_property": ["r²SCAN single point with band energies, 3 runs (4 atoms, 16×16×16 k-mesh, spin-polarised): from 26 s (bands at 145 k-points) to 45 s (bands at 320 k-points) on 4 vCPUs (Intel Xeon), summing to 1.7 min.", "BoltzTraP2, band interpolation and Boltzmann transport, 2 runs (4 atoms, 5 bands): 12 s (72 irreducible k-points) and 13 s (145 irreducible k-points) on 4 vCPUs (Intel Xeon).", "Together these used 8.5 vCPU-minutes."]}}